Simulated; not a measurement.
{"material": "amorphous Ca₀.₇Si₀.₃O₁.₃ on GaN", "family": "amorphous insulators on GaN and silicon carbide", "design": {"channel": "GaN", "host": "Ca", "guest": "Si", "share": 0.3, "nitrogen": 0}, "what": "one periodic stack of amorphous Ca₀.₇Si₀.₃O₁.₃ and GaN(0001), with two interfaces", "formula": "Ca35Ga120H18N120O74Si15", "method": "Quenched from the melt with the learned potential PET-MAD, and partly relaxed in r²SCAN with the channel's inner planes held. The barriers use this stack's line-up, HSE06 edges for the channel, and dielectric-dependent PBE0 edges for the vibrating glass. The channel is two mirrored halves, whose backs are capped with hydrogen and face each other across a gap.", "check_against_measurements": {"summary": "Barriers for holes were compared with 18 photoemission values from three groups, mostly of simple oxides on GaN. A change of insulator within one group's values was 0.63 eV off, against 1.03 eV for predicting no change, but among the metal oxides alone it was hardly better than predicting no change. Barriers for electrons failed the same check (1.6 eV off, no better than no change), and oxynitrides, the interface's own dipole and the other properties are unchecked.", "properties": {"barrier for holes": {"bar": "missed, with an error in a change of 0.63 eV, where 0.5 was allowed and predicting no change gives 1.03", "least_change_taken_as_resolved": "0.65 eV"}}, "failed": {"barrier for electrons": "an error in a change of 1.63 eV, against a bar of 0.50 and 1.60 for predicting no change"}}, "known_limit": "Against 12 measured cases on GaN and SiC, ten of this method's conduction edges were within about 0.8 eV, as often high as low. MgO's was about 3 eV too low, and that of an oxide of Al and Ti 1.5 eV too high. So a change in the barrier for electrons between insulators was no better than predicting none.", "caveats": ["By our own rule, a cell is partly crystallised if its cations' strongest Bragg peak is over half a perfect crystal's. Glassy ones have 0.15 to 0.4 of it, and some lie between.", "The hybrid's gaps of these glasses can miss those of real films by about 2 eV either way. Silica's is 9.9 eV against a measured 8.9 (Afanas'ev and Stesmans, 2000), and MgO's barriers on GaN are 2.3 eV for holes and 0.1 for electrons, against a measured 1.2 and 2.8 (Supardan and colleagues, 2019)."], "quench_ps": 14.1, "partly_crystallised": false, "strongest_bragg_peak_of_the_cations": 0.211, "barriers_ev": {"electrons": 2.661, "holes": 0.523}, "r2scan_gap_at_one_k_point_ev": 1.654, "largest_force_left_ev_angstrom": 0.245, "structure_from_learned_potential": {"lattice_angstrom": [[9.567, 5.524, 0.0], [-9.567, 5.524, 0.0], [0.0, 0.0, 48.877]], "sites_fractional": [["Ga", 0.0038, 0.5008, 0.5732], ["Ga", 0.1691, 0.8303, 0.5743], ["Ga", 0.0014, 0.9974, 0.5653], ["Ga", 0.1606, 0.3279, 0.5768], ["Ga", 0.3335, 0.6647, 0.5733], ["Ga", 0.3395, 0.1639, 0.5762], ["Ga", 0.499, 0.4981, 0.5736], ["Ga", 0.6666, 0.8269, 0.5741], ["Ga", 0.5018, 0.9983, 0.5715], ["Ga", 0.6682, 0.331, 0.5748], ["Ga", 0.8286, 0.6612, 0.5751], ["Ga", 0.8305, 0.1636, 0.5754], ["N", 0.1678, 0.6663, 0.5594], ["N", 0.3316, 0.9977, 0.5608], ["N", 0.1721, 0.1648, 0.5617], ["N", 0.3288, 0.4937, 0.5618], ["N", 0.5032, 0.8309, 0.5608], ["N", 0.5001, 0.3311, 0.5615], ["N", 0.6656, 0.6631, 0.5598], ["N", 0.8322, 0.9955, 0.5607], ["N", 0.6688, 0.1667, 0.5599], ["N", 0.834, 0.4983, 0.5619], ["N", 0.999, 0.8276, 0.5615], ["N", 0.9981, 0.3302, 0.5613], ["Ga", 0.1669, 0.6664, 0.5204], ["Ga", 0.3327, 0.0001, 0.521], ["Ga", 0.1706, 0.1697, 0.5206], ["Ga", 0.3326, 0.4991, 0.5215], ["Ga", 0.5002, 0.8327, 0.5208], ["Ga", 0.5004, 0.3331, 0.5214], ["Ga", 0.6664, 0.6662, 0.5207], ["Ga", 0.8306, 0.9997, 0.5201], ["Ga", 0.6676, 0.1676, 0.5207], ["Ga", 0.8331, 0.4992, 0.5214], ["Ga", 0.9998, 0.8297, 0.5203], ["Ga", 0.9999, 0.3329, 0.5215], ["N", 0.0, 0.5, 0.5078], ["N", 0.1667, 0.8333, 0.5078], ["N", 0.0, 0.0, 0.5078], ["N", 0.1667, 0.3333, 0.5078], ["N", 0.3333, 0.6667, 0.5078], ["N", 0.3333, 0.1667, 0.5078], ["N", 0.5, 0.5, 0.5078], ["N", 0.6667, 0.8333, 0.5078], ["N", 0.5, 0.0, 0.5078], ["N", 0.6667, 0.3333, 0.5078], ["N", 0.8333, 0.6667, 0.5078], ["N", 0.8333, 0.1667, 0.5078], ["Ga", 0.0, 0.5, 0.4678], ["Ga", 0.1667, 0.8333, 0.4678], ["Ga", 0.0, 0.0, 0.4678], ["Ga", 0.1667, 0.3333, 0.4678], ["Ga", 0.3333, 0.6667, 0.4678], ["Ga", 0.3333, 0.1667, 0.4678], ["Ga", 0.5, 0.5, 0.4678], ["Ga", 0.6667, 0.8333, 0.4678], ["Ga", 0.5, 0.0, 0.4678], ["Ga", 0.6667, 0.3333, 0.4678], ["Ga", 0.8333, 0.6667, 0.4678], ["Ga", 0.8333, 0.1667, 0.4678], ["N", 0.1667, 0.6667, 0.4547], ["N", 0.3333, 1.0, 0.4547], ["N", 0.1667, 0.1667, 0.4547], ["N", 0.3333, 0.5, 0.4547], ["N", 0.5, 0.8333, 0.4547], ["N", 0.5, 0.3333, 0.4547], ["N", 0.6667, 0.6667, 0.4547], ["N", 0.8333, 1.0, 0.4547], ["N", 0.6667, 0.1667, 0.4547], ["N", 0.8333, 0.5, 0.4547], ["N", 0.0, 0.8333, 0.4547], ["N", 1.0, 0.3333, 0.4547], ["Ga", 0.1667, 0.6667, 0.4146], ["Ga", 0.3333, 1.0, 0.4146], ["Ga", 0.1667, 0.1667, 0.4146], ["Ga", 0.3333, 0.5, 0.4146], ["Ga", 0.5, 0.8333, 0.4146], ["Ga", 0.5, 0.3333, 0.4146], ["Ga", 0.6667, 0.6667, 0.4146], ["Ga", 0.8333, 1.0, 0.4146], ["Ga", 0.6667, 0.1667, 0.4146], ["Ga", 0.8333, 0.5, 0.4146], ["Ga", 0.0, 0.8333, 0.4146], ["Ga", 1.0, 0.3333, 0.4146], ["N", 0.0, 0.5, 0.4015], ["N", 0.1667, 0.8333, 0.4015], ["N", 0.0, 0.0, 0.4015], ["N", 0.1667, 0.3333, 0.4015], ["N", 0.3333, 0.6667, 0.4015], ["N", 0.3333, 0.1667, 0.4015], ["N", 0.5, 0.5, 0.4015], ["N", 0.6667, 0.8333, 0.4015], ["N", 0.5, 0.0, 0.4015], ["N", 0.6667, 0.3333, 0.4015], ["N", 0.8333, 0.6667, 0.4015], ["N", 0.8333, 0.1667, 0.4015], ["Ga", 0.0, 0.5, 0.3615], ["Ga", 0.1667, 0.8333, 0.3615], ["Ga", 0.0, 0.0, 0.3615], ["Ga", 0.1667, 0.3333, 0.3615], ["Ga", 0.3333, 0.6667, 0.3615], ["Ga", 0.3333, 0.1667, 0.3615], ["Ga", 0.5, 0.5, 0.3615], ["Ga", 0.6667, 0.8333, 0.3615], ["Ga", 0.5, 0.0, 0.3615], ["Ga", 0.6667, 0.3333, 0.3615], ["Ga", 0.8333, 0.6667, 0.3615], ["Ga", 0.8333, 0.1667, 0.3615], ["N", 0.1667, 0.6667, 0.3484], ["N", 0.3333, 1.0, 0.3484], ["N", 0.1667, 0.1667, 0.3484], ["N", 0.3333, 0.5, 0.3484], ["N", 0.5, 0.8333, 0.3484], ["N", 0.5, 0.3333, 0.3484], ["N", 0.6667, 0.6667, 0.3484], ["N", 0.8333, 1.0, 0.3484], ["N", 0.6667, 0.1667, 0.3484], ["N", 0.8333, 0.5, 0.3484], ["N", 0.0, 0.8333, 0.3484], ["N", 1.0, 0.3333, 0.3484], ["H", 0.3333, 1.0, 0.3275], ["H", 0.1667, 0.1667, 0.3275], ["H", 0.3333, 0.5, 0.3275], ["H", 0.5, 0.8333, 0.3275], ["H", 0.6667, 0.6667, 0.3275], ["H", 0.6667, 0.1667, 0.3275], ["H", 0.8333, 0.5, 0.3275], ["H", 0.0, 0.8333, 0.3275], ["H", 1.0, 0.3333, 0.3275], ["Ga", 0.0027, 0.499, 0.0017], ["Ga", 0.1648, 0.8311, 0.9953], ["Ga", 0.9981, 0.0015, 0.9978], ["Ga", 0.1661, 0.3344, 0.0017], ["Ga", 0.3334, 0.6675, 0.9991], ["Ga", 0.336, 0.1676, 1.0], ["Ga", 0.4993, 0.4978, 0.0013], ["Ga", 0.6674, 0.8317, 0.998], ["Ga", 0.4963, 0.9967, 0.9961], ["Ga", 0.664, 0.3287, 0.0028], ["Ga", 0.8326, 0.6642, 0.0096], ["Ga", 0.8302, 0.1649, 0.9994], ["N", 0.1677, 0.6698, 0.0127], ["N", 0.3296, 0.997, 0.0114], ["N", 0.1667, 0.1657, 0.0121], ["N", 0.3351, 0.502, 0.0133], ["N", 0.5004, 0.8315, 0.0118], ["N", 0.4989, 0.3323, 0.0147], ["N", 0.6651, 0.6646, 0.014], ["N", 0.8325, 0.9982, 0.0127], ["N", 0.6614, 0.161, 0.0131], ["N", 0.8344, 0.4969, 0.0141], ["N", 0.0001, 0.8342, 0.0122], ["N", 0.9974, 0.3306, 0.0144], ["Ga", 0.1679, 0.6685, 0.0526], ["Ga", 0.3336, 0.9993, 0.0517], ["Ga", 0.1669, 0.1664, 0.0527], ["Ga", 0.3334, 0.5009, 0.0532], ["Ga", 0.5001, 0.8337, 0.052], ["Ga", 0.4991, 0.3327, 0.0539], ["Ga", 0.664, 0.6671, 0.0543], ["Ga", 0.8333, 0.9997, 0.0524], ["Ga", 0.6654, 0.164, 0.0528], ["Ga", 0.8337, 0.4973, 0.0547], ["Ga", 0.0041, 0.8372, 0.0533], ["Ga", 0.9991, 0.332, 0.0536], ["N", 0.0, 0.5, 0.0662], ["N", 0.1667, 0.8333, 0.0662], ["N", 0.0, 0.0, 0.0662], ["N", 0.1667, 0.3333, 0.0662], ["N", 0.3333, 0.6667, 0.0662], ["N", 0.3333, 0.1667, 0.0662], ["N", 0.5, 0.5, 0.0662], ["N", 0.6667, 0.8333, 0.0662], ["N", 0.5, 0.0, 0.0662], ["N", 0.6667, 0.3333, 0.0662], ["N", 0.8333, 0.6667, 0.0662], ["N", 0.8333, 0.1667, 0.0662], ["Ga", 0.0, 0.5, 0.1063], ["Ga", 0.1667, 0.8333, 0.1063], ["Ga", 0.0, 0.0, 0.1063], ["Ga", 0.1667, 0.3333, 0.1063], ["Ga", 0.3333, 0.6667, 0.1063], ["Ga", 0.3333, 0.1667, 0.1063], ["Ga", 0.5, 0.5, 0.1063], ["Ga", 0.6667, 0.8333, 0.1063], ["Ga", 0.5, 0.0, 0.1063], ["Ga", 0.6667, 0.3333, 0.1063], ["Ga", 0.8333, 0.6667, 0.1063], ["Ga", 0.8333, 0.1667, 0.1063], ["N", 0.1667, 0.6667, 0.1194], ["N", 0.3333, 1.0, 0.1194], ["N", 0.1667, 0.1667, 0.1194], ["N", 0.3333, 0.5, 0.1194], ["N", 0.5, 0.8333, 0.1194], ["N", 0.5, 0.3333, 0.1194], ["N", 0.6667, 0.6667, 0.1194], ["N", 0.8333, 1.0, 0.1194], ["N", 0.6667, 0.1667, 0.1194], ["N", 0.8333, 0.5, 0.1194], ["N", 0.0, 0.8333, 0.1194], ["N", 1.0, 0.3333, 0.1194], ["Ga", 0.1667, 0.6667, 0.1594], ["Ga", 0.3333, 1.0, 0.1594], ["Ga", 0.1667, 0.1667, 0.1594], ["Ga", 0.3333, 0.5, 0.1594], ["Ga", 0.5, 0.8333, 0.1594], ["Ga", 0.5, 0.3333, 0.1594], ["Ga", 0.6667, 0.6667, 0.1594], ["Ga", 0.8333, 1.0, 0.1594], ["Ga", 0.6667, 0.1667, 0.1594], ["Ga", 0.8333, 0.5, 0.1594], ["Ga", 0.0, 0.8333, 0.1594], ["Ga", 1.0, 0.3333, 0.1594], ["N", 0.0, 0.5, 0.1725], ["N", 0.1667, 0.8333, 0.1725], ["N", 0.0, 0.0, 0.1725], ["N", 0.1667, 0.3333, 0.1725], ["N", 0.3333, 0.6667, 0.1725], ["N", 0.3333, 0.1667, 0.1725], ["N", 0.5, 0.5, 0.1725], ["N", 0.6667, 0.8333, 0.1725], ["N", 0.5, 0.0, 0.1725], ["N", 0.6667, 0.3333, 0.1725], ["N", 0.8333, 0.6667, 0.1725], ["N", 0.8333, 0.1667, 0.1725], ["Ga", 0.0, 0.5, 0.2125], ["Ga", 0.1667, 0.8333, 0.2125], ["Ga", 0.0, 0.0, 0.2125], ["Ga", 0.1667, 0.3333, 0.2125], ["Ga", 0.3333, 0.6667, 0.2125], ["Ga", 0.3333, 0.1667, 0.2125], ["Ga", 0.5, 0.5, 0.2125], ["Ga", 0.6667, 0.8333, 0.2125], ["Ga", 0.5, 0.0, 0.2125], ["Ga", 0.6667, 0.3333, 0.2125], ["Ga", 0.8333, 0.6667, 0.2125], ["Ga", 0.8333, 0.1667, 0.2125], ["N", 0.1667, 0.6667, 0.2256], ["N", 0.3333, 1.0, 0.2256], ["N", 0.1667, 0.1667, 0.2256], ["N", 0.3333, 0.5, 0.2256], ["N", 0.5, 0.8333, 0.2256], ["N", 0.5, 0.3333, 0.2256], ["N", 0.6667, 0.6667, 0.2256], ["N", 0.8333, 1.0, 0.2256], ["N", 0.6667, 0.1667, 0.2256], ["N", 0.8333, 0.5, 0.2256], ["N", 0.0, 0.8333, 0.2256], ["N", 1.0, 0.3333, 0.2256], ["H", 0.3333, 1.0, 0.2465], ["H", 0.1667, 0.1667, 0.2465], ["H", 0.3333, 0.5, 0.2465], ["H", 0.5, 0.8333, 0.2465], ["H", 0.6667, 0.6667, 0.2465], ["H", 0.6667, 0.1667, 0.2465], ["H", 0.8333, 0.5, 0.2465], ["H", 0.0, 0.8333, 0.2465], ["H", 1.0, 0.3333, 0.2465], ["Ca", 0.82, 0.338, 0.9371], ["Ca", 0.4682, 0.438, 0.8423], ["O", 0.3735, 0.537, 0.7301], ["O", 0.5304, 0.1269, 0.6551], ["O", 0.7389, 0.7002, 0.9086], ["O", 0.1166, 0.4783, 0.7497], ["O", 0.0774, 0.1516, 0.7279], ["Si", 0.7381, 0.1616, 0.7613], ["O", 0.5056, 0.8054, 0.9079], ["O", 0.2753, 0.484, 0.6672], ["Ca", 0.1061, 0.6791, 0.7741], ["Ca", 0.6569, 0.9724, 0.9367], ["O", 0.7974, 0.066, 0.7746], ["O", 0.1093, 0.8037, 0.8166], ["O", 0.0664, 0.2183, 0.8052], ["O", 0.2258, 0.2638, 0.8501], ["O", 0.8209, 0.9327, 0.8438], ["O", 0.1317, 0.4705, 0.9198], ["O", 0.653, 0.3052, 0.6125], ["Ca", 0.8365, 0.1178, 0.8215], ["O", 0.6461, 0.3716, 0.7126], ["Ca", 0.4439, 0.1532, 0.7834], ["O", 0.6732, 0.6121, 0.8479], ["O", 0.0143, 0.494, 0.9639], ["O", 0.2118, 0.6124, 0.7044], ["O", 0.4162, 0.4832, 0.8851], ["Ca", 0.7789, 0.8752, 0.7544], ["O", 0.8285, 0.7706, 0.7162], ["O", 0.692, 0.159, 0.8591], ["Ca", 0.4658, 0.9172, 0.7275], ["Ca", 0.1929, 0.0247, 0.9355], ["O", 0.796, 0.6557, 0.6118], ["O", 0.3181, 0.6813, 0.61], ["O", 0.7991, 0.2835, 0.7863], ["O", 0.6195, 0.3758, 0.7782], ["O", 0.7135, 0.3593, 0.8275], ["Ca", 0.1865, 0.3983, 0.8821], ["O", 0.2319, 0.9643, 0.7745], ["O", 0.1353, 0.166, 0.906], ["O", 0.2996, 0.6373, 0.9607], ["Ca", 0.7012, 0.5014, 0.8855], ["O", 0.4174, 0.0886, 0.7093], ["O", 0.543, 0.357, 0.9203], ["O", 0.1615, 0.806, 0.6117], ["O", 0.6668, 0.8015, 0.6123], ["Ca", 0.8043, 0.7265, 0.8131], ["O", 0.5137, 0.5185, 0.6112], ["Si", 0.288, 0.6332, 0.6739], ["Ca", 0.5999, 0.7174, 0.6966], ["O", 0.8305, 0.2426, 0.7344], ["O", 0.1823, 0.6618, 0.6545], ["O", 0.3756, 0.1658, 0.6149], ["Ca", 0.5049, 0.6177, 0.9258], ["O", 0.5153, 0.483, 0.9638], ["Si", 0.6568, 0.6536, 0.6242], ["Si", 0.2001, 0.2206, 0.818], ["O", 0.1619, 0.3607, 0.9645], ["Si", 0.48, 0.2604, 0.7106], ["Ca", 0.721, 0.4505, 0.6667], ["Ca", 0.6554, 0.7737, 0.8731], ["O", 0.9085, 0.6211, 0.6858], ["O", 0.8256, 0.1365, 0.6115], ["Ca", 0.7198, 0.1444, 0.6929], ["O", 0.6507, 0.6387, 0.6567], ["O", 0.9695, 0.8956, 0.7836], ["O", 0.32, 0.7344, 0.7523], ["Ca", 0.0226, 0.2491, 0.7609], ["Si", 0.5202, 0.1583, 0.6235], ["O", 0.1363, 0.14, 0.6638], ["Ca", 0.9592, 0.3311, 0.6379], ["Si", 0.5988, 0.2201, 0.8445], ["O", 0.5077, 0.0196, 0.6085], ["O", 0.0014, 0.9997, 0.9601], ["Si", 0.8287, 0.2441, 0.8806], ["O", 0.1453, 0.8288, 0.9583], ["O", 0.1738, 0.0576, 0.8206], ["Ca", 0.9669, 0.0644, 0.6318], ["Ca", 0.357, 0.2408, 0.8926], ["O", 0.5725, 0.0879, 0.7585], ["Ca", 0.7611, 0.5617, 0.7482], ["Ca", 0.4602, 0.4621, 0.7664], ["Ca", 0.6104, 0.94, 0.6397], ["O", 0.9591, 0.2569, 0.8626], ["O", 0.3448, 0.3147, 0.8014], ["Ca", 0.8497, 0.777, 0.946], ["O", 0.4435, 0.7686, 0.6748], ["O", 0.6586, 0.3475, 0.9653], ["Ca", 0.0106, 0.0729, 0.8679], ["O", 0.8148, 0.1515, 0.9077], ["O", 0.8552, 0.3476, 0.6737], ["Si", 0.1756, 0.6725, 0.6216], ["O", 0.4215, 0.2964, 0.6821], ["O", 0.2706, 0.9789, 0.8953], ["O", 0.6621, 0.6608, 0.7725], ["O", 0.6653, 0.9196, 0.7183], ["Ca", 0.9605, 0.4704, 0.7108], ["O", 0.8126, 0.0417, 0.6639], ["O", 0.8762, 0.5558, 0.7897], ["Ca", 0.2797, 0.9488, 0.8506], ["Ca", 0.0038, 0.1815, 0.9375], ["Si", 0.5196, 0.3448, 0.9524], ["Ca", 0.3289, 0.8283, 0.9282], ["Ca", 0.2487, 0.3257, 0.7024], ["O", 0.0894, 0.8979, 0.6986], ["Ca", 0.196, 0.0402, 0.7353], ["O", 0.5268, 0.2848, 0.8635], ["O", 0.3897, 0.2734, 0.7363], ["Si", 0.2633, 0.5913, 0.7356], ["Si", 0.1547, 0.495, 0.9517], ["Si", 0.1129, 0.9266, 0.7979], ["Si", 0.7545, 0.3994, 0.7955], ["Ca", 0.943, 0.0096, 0.695], ["O", 0.3729, 0.2039, 0.962], ["O", 0.8243, 0.1695, 0.9627], ["O", 0.6763, 0.8058, 0.9615], ["O", 0.4815, 0.0946, 0.8263], ["Ca", 0.2805, 0.0467, 0.6687], ["O", 0.9936, 0.6796, 0.7352], ["O", 0.8287, 0.3833, 0.891], ["O", 0.1354, 0.2856, 0.6128], ["Ca", 0.3227, 0.3451, 0.6401], ["O", 0.0368, 0.5268, 0.6107], ["O", 0.4829, 0.9743, 0.9595], ["Si", 0.9602, 0.745, 0.7075]]}, "structure_after_r2scan": {"lattice_angstrom": [[9.567, 5.524, 0.0], [-9.567, 5.524, 0.0], [0.0, 0.0, 48.877]], "sites_fractional": [["Ga", 0.0035, 0.5007, 0.5735], ["Ga", 0.1687, 0.8319, 0.5744], ["Ga", 0.0029, 0.0, 0.566], ["Ga", 0.1638, 0.3336, 0.5762], ["Ga", 0.3332, 0.6668, 0.5737], ["Ga", 0.3376, 0.1651, 0.5761], ["Ga", 0.4976, 0.4974, 0.5737], ["Ga", 0.6659, 0.8248, 0.5741], ["Ga", 0.5017, 0.0005, 0.5721], ["Ga", 0.6667, 0.331, 0.5757], ["Ga", 0.8288, 0.6614, 0.5748], ["Ga", 0.8331, 0.1661, 0.5763], ["N", 0.1676, 0.6674, 0.5596], ["N", 0.3316, 0.9987, 0.5608], ["N", 0.1721, 0.1673, 0.5616], ["N", 0.3316, 0.4991, 0.5613], ["N", 0.5037, 0.833, 0.5613], ["N", 0.4999, 0.3313, 0.5614], ["N", 0.6653, 0.6624, 0.5597], ["N", 0.8319, 0.9956, 0.5612], ["N", 0.6697, 0.1677, 0.5606], ["N", 0.8332, 0.4975, 0.562], ["N", 0.999, 0.8292, 0.5615], ["N", 0.9982, 0.3314, 0.5611], ["Ga", 0.1668, 0.6664, 0.5206], ["Ga", 0.3328, 0.0002, 0.5211], ["Ga", 0.1706, 0.17, 0.5208], ["Ga", 0.3331, 0.5001, 0.5215], ["Ga", 0.5002, 0.833, 0.5211], ["Ga", 0.5006, 0.3332, 0.5216], ["Ga", 0.6662, 0.6659, 0.5207], ["Ga", 0.8306, 0.9999, 0.5206], ["Ga", 0.6679, 0.1679, 0.5212], ["Ga", 0.8329, 0.4987, 0.5217], ["Ga", 0.9998, 0.8301, 0.5205], ["Ga", 0.9997, 0.333, 0.5216], ["N", 0.0, 0.5, 0.5078], ["N", 0.1667, 0.8333, 0.5078], ["N", 0.0, 0.0, 0.5078], ["N", 0.1667, 0.3333, 0.5078], ["N", 0.3333, 0.6667, 0.5078], ["N", 0.3333, 0.1667, 0.5078], ["N", 0.5, 0.5, 0.5078], ["N", 0.6667, 0.8333, 0.5078], ["N", 0.5, 0.0, 0.5078], ["N", 0.6667, 0.3333, 0.5078], ["N", 0.8333, 0.6667, 0.5078], ["N", 0.8333, 0.1667, 0.5078], ["Ga", 0.0, 0.5, 0.4678], ["Ga", 0.1667, 0.8333, 0.4678], ["Ga", 0.0, 0.0, 0.4678], ["Ga", 0.1667, 0.3333, 0.4678], ["Ga", 0.3333, 0.6667, 0.4678], ["Ga", 0.3333, 0.1667, 0.4678], ["Ga", 0.5, 0.5, 0.4678], ["Ga", 0.6667, 0.8333, 0.4678], ["Ga", 0.5, 0.0, 0.4678], ["Ga", 0.6667, 0.3333, 0.4678], ["Ga", 0.8333, 0.6667, 0.4678], ["Ga", 0.8333, 0.1667, 0.4678], ["N", 0.1667, 0.6667, 0.4547], ["N", 0.3333, 1.0, 0.4547], ["N", 0.1667, 0.1667, 0.4547], ["N", 0.3333, 0.5, 0.4547], ["N", 0.5, 0.8333, 0.4547], ["N", 0.5, 0.3333, 0.4547], ["N", 0.6667, 0.6667, 0.4547], ["N", 0.8333, 1.0, 0.4547], ["N", 0.6667, 0.1667, 0.4547], ["N", 0.8333, 0.5, 0.4547], ["N", 0.0, 0.8333, 0.4547], ["N", 1.0, 0.3333, 0.4547], ["Ga", 0.1667, 0.6667, 0.4146], ["Ga", 0.3333, 1.0, 0.4146], ["Ga", 0.1667, 0.1667, 0.4146], ["Ga", 0.3333, 0.5, 0.4146], ["Ga", 0.5, 0.8333, 0.4146], ["Ga", 0.5, 0.3333, 0.4146], ["Ga", 0.6667, 0.6667, 0.4146], ["Ga", 0.8333, 1.0, 0.4146], ["Ga", 0.6667, 0.1667, 0.4146], ["Ga", 0.8333, 0.5, 0.4146], ["Ga", 0.0, 0.8333, 0.4146], ["Ga", 1.0, 0.3333, 0.4146], ["N", 0.0, 0.5, 0.4015], ["N", 0.1667, 0.8333, 0.4015], ["N", 0.0, 0.0, 0.4015], ["N", 0.1667, 0.3333, 0.4015], ["N", 0.3333, 0.6667, 0.4015], ["N", 0.3333, 0.1667, 0.4015], ["N", 0.5, 0.5, 0.4015], ["N", 0.6667, 0.8333, 0.4015], ["N", 0.5, 0.0, 0.4015], ["N", 0.6667, 0.3333, 0.4015], ["N", 0.8333, 0.6667, 0.4015], ["N", 0.8333, 0.1667, 0.4015], ["Ga", 0.0, 0.5, 0.3615], ["Ga", 0.1667, 0.8333, 0.3615], ["Ga", 0.0, 0.0, 0.3615], ["Ga", 0.1667, 0.3333, 0.3615], ["Ga", 0.3333, 0.6667, 0.3615], ["Ga", 0.3333, 0.1667, 0.3615], ["Ga", 0.5, 0.5, 0.3615], ["Ga", 0.6667, 0.8333, 0.3615], ["Ga", 0.5, 0.0, 0.3615], ["Ga", 0.6667, 0.3333, 0.3615], ["Ga", 0.8333, 0.6667, 0.3615], ["Ga", 0.8333, 0.1667, 0.3615], ["N", 0.1667, 0.6667, 0.3484], ["N", 0.3333, 1.0, 0.3484], ["N", 0.1667, 0.1667, 0.3484], ["N", 0.3333, 0.5, 0.3484], ["N", 0.5, 0.8333, 0.3484], ["N", 0.5, 0.3333, 0.3484], ["N", 0.6667, 0.6667, 0.3484], ["N", 0.8333, 1.0, 0.3484], ["N", 0.6667, 0.1667, 0.3484], ["N", 0.8333, 0.5, 0.3484], ["N", 0.0, 0.8333, 0.3484], ["N", 1.0, 0.3333, 0.3484], ["H", 0.3333, 1.0, 0.3275], ["H", 0.1667, 0.1667, 0.3275], ["H", 0.3333, 0.5, 0.3275], ["H", 0.5, 0.8333, 0.3275], ["H", 0.6667, 0.6667, 0.3275], ["H", 0.6667, 0.1667, 0.3275], ["H", 0.8333, 0.5, 0.3275], ["H", 0.0, 0.8333, 0.3275], ["H", 1.0, 0.3333, 0.3275], ["Ga", 0.0034, 0.501, 0.0015], ["Ga", 0.1659, 0.8343, 0.9953], ["Ga", 0.9977, 0.0038, 0.9979], ["Ga", 0.1665, 0.337, 0.0016], ["Ga", 0.3333, 0.6696, 0.9989], ["Ga", 0.3371, 0.1708, 0.9998], ["Ga", 0.4996, 0.5008, 0.0013], ["Ga", 0.6667, 0.8344, 0.9983], ["Ga", 0.4963, 0.9991, 0.9963], ["Ga", 0.664, 0.3309, 0.0029], ["Ga", 0.8335, 0.6664, 0.0095], ["Ga", 0.8302, 0.1674, 0.9997], ["N", 0.168, 0.6717, 0.0126], ["N", 0.3304, 0.0003, 0.0115], ["N", 0.1675, 0.1684, 0.012], ["N", 0.3353, 0.5043, 0.0134], ["N", 0.4995, 0.8335, 0.0119], ["N", 0.4994, 0.3351, 0.0148], ["N", 0.6659, 0.6671, 0.0141], ["N", 0.8325, 0.0006, 0.0128], ["N", 0.6614, 0.1635, 0.0133], ["N", 0.8352, 0.499, 0.014], ["N", 0.0009, 0.8366, 0.0123], ["N", 0.9981, 0.333, 0.0144], ["Ga", 0.168, 0.6688, 0.0524], ["Ga", 0.3337, 0.9998, 0.0517], ["Ga", 0.167, 0.1668, 0.0525], ["Ga", 0.3333, 0.5013, 0.0531], ["Ga", 0.4998, 0.8339, 0.052], ["Ga", 0.4989, 0.3329, 0.0539], ["Ga", 0.664, 0.6673, 0.0541], ["Ga", 0.8333, 0.0001, 0.0524], ["Ga", 0.6653, 0.1642, 0.0528], ["Ga", 0.8339, 0.4976, 0.0545], ["Ga", 0.0043, 0.8375, 0.0532], ["Ga", 0.9992, 0.3323, 0.0535], ["N", 0.0, 0.5, 0.0662], ["N", 0.1667, 0.8333, 0.0662], ["N", 0.0, 0.0, 0.0662], ["N", 0.1667, 0.3333, 0.0662], ["N", 0.3333, 0.6667, 0.0662], ["N", 0.3333, 0.1667, 0.0662], ["N", 0.5, 0.5, 0.0662], ["N", 0.6667, 0.8333, 0.0662], ["N", 0.5, 0.0, 0.0662], ["N", 0.6667, 0.3333, 0.0662], ["N", 0.8333, 0.6667, 0.0662], ["N", 0.8333, 0.1667, 0.0662], ["Ga", 0.0, 0.5, 0.1063], ["Ga", 0.1667, 0.8333, 0.1063], ["Ga", 0.0, 0.0, 0.1063], ["Ga", 0.1667, 0.3333, 0.1063], ["Ga", 0.3333, 0.6667, 0.1063], ["Ga", 0.3333, 0.1667, 0.1063], ["Ga", 0.5, 0.5, 0.1063], ["Ga", 0.6667, 0.8333, 0.1063], ["Ga", 0.5, 0.0, 0.1063], ["Ga", 0.6667, 0.3333, 0.1063], ["Ga", 0.8333, 0.6667, 0.1063], ["Ga", 0.8333, 0.1667, 0.1063], ["N", 0.1667, 0.6667, 0.1194], ["N", 0.3333, 1.0, 0.1194], ["N", 0.1667, 0.1667, 0.1194], ["N", 0.3333, 0.5, 0.1194], ["N", 0.5, 0.8333, 0.1194], ["N", 0.5, 0.3333, 0.1194], ["N", 0.6667, 0.6667, 0.1194], ["N", 0.8333, 1.0, 0.1194], ["N", 0.6667, 0.1667, 0.1194], ["N", 0.8333, 0.5, 0.1194], ["N", 0.0, 0.8333, 0.1194], ["N", 1.0, 0.3333, 0.1194], ["Ga", 0.1667, 0.6667, 0.1594], ["Ga", 0.3333, 1.0, 0.1594], ["Ga", 0.1667, 0.1667, 0.1594], ["Ga", 0.3333, 0.5, 0.1594], ["Ga", 0.5, 0.8333, 0.1594], ["Ga", 0.5, 0.3333, 0.1594], ["Ga", 0.6667, 0.6667, 0.1594], ["Ga", 0.8333, 1.0, 0.1594], ["Ga", 0.6667, 0.1667, 0.1594], ["Ga", 0.8333, 0.5, 0.1594], ["Ga", 0.0, 0.8333, 0.1594], ["Ga", 1.0, 0.3333, 0.1594], ["N", 0.0, 0.5, 0.1725], ["N", 0.1667, 0.8333, 0.1725], ["N", 0.0, 0.0, 0.1725], ["N", 0.1667, 0.3333, 0.1725], ["N", 0.3333, 0.6667, 0.1725], ["N", 0.3333, 0.1667, 0.1725], ["N", 0.5, 0.5, 0.1725], ["N", 0.6667, 0.8333, 0.1725], ["N", 0.5, 0.0, 0.1725], ["N", 0.6667, 0.3333, 0.1725], ["N", 0.8333, 0.6667, 0.1725], ["N", 0.8333, 0.1667, 0.1725], ["Ga", 0.0, 0.5, 0.2125], ["Ga", 0.1667, 0.8333, 0.2125], ["Ga", 0.0, 0.0, 0.2125], ["Ga", 0.1667, 0.3333, 0.2125], ["Ga", 0.3333, 0.6667, 0.2125], ["Ga", 0.3333, 0.1667, 0.2125], ["Ga", 0.5, 0.5, 0.2125], ["Ga", 0.6667, 0.8333, 0.2125], ["Ga", 0.5, 0.0, 0.2125], ["Ga", 0.6667, 0.3333, 0.2125], ["Ga", 0.8333, 0.6667, 0.2125], ["Ga", 0.8333, 0.1667, 0.2125], ["N", 0.1667, 0.6667, 0.2256], ["N", 0.3333, 1.0, 0.2256], ["N", 0.1667, 0.1667, 0.2256], ["N", 0.3333, 0.5, 0.2256], ["N", 0.5, 0.8333, 0.2256], ["N", 0.5, 0.3333, 0.2256], ["N", 0.6667, 0.6667, 0.2256], ["N", 0.8333, 1.0, 0.2256], ["N", 0.6667, 0.1667, 0.2256], ["N", 0.8333, 0.5, 0.2256], ["N", 0.0, 0.8333, 0.2256], ["N", 1.0, 0.3333, 0.2256], ["H", 0.3333, 1.0, 0.2465], ["H", 0.1667, 0.1667, 0.2465], ["H", 0.3333, 0.5, 0.2465], ["H", 0.5, 0.8333, 0.2465], ["H", 0.6667, 0.6667, 0.2465], ["H", 0.6667, 0.1667, 0.2465], ["H", 0.8333, 0.5, 0.2465], ["H", 0.0, 0.8333, 0.2465], ["H", 1.0, 0.3333, 0.2465], ["Ca", 0.8165, 0.3408, 0.9372], ["Ca", 0.4738, 0.4525, 0.8424], ["O", 0.3957, 0.5561, 0.7277], ["O", 0.5084, 0.1288, 0.6562], ["O", 0.7341, 0.7078, 0.9085], ["O", 0.1275, 0.4359, 0.7383], ["O", 0.0534, 0.1274, 0.7269], ["Si", 0.7289, 0.1651, 0.7622], ["O", 0.5044, 0.8109, 0.9083], ["O", 0.2104, 0.4519, 0.6702], ["Ca", 0.0973, 0.6869, 0.7744], ["Ca", 0.6553, 0.9766, 0.9367], ["O", 0.7858, 0.0672, 0.7758], ["O", 0.0874, 0.8592, 0.8236], ["O", 0.0522, 0.2242, 0.8074], ["O", 0.2192, 0.2357, 0.8499], ["O", 0.8151, 0.9403, 0.8437], ["O", 0.1341, 0.474, 0.9194], ["O", 0.6441, 0.3031, 0.6133], ["Ca", 0.8259, 0.1242, 0.8218], ["O", 0.6137, 0.3577, 0.7131], ["Ca", 0.4339, 0.1605, 0.7816], ["O", 0.6789, 0.6255, 0.8482], ["O", 0.0139, 0.4962, 0.9637], ["O", 0.2342, 0.6481, 0.7053], ["O", 0.4106, 0.4876, 0.8846], ["Ca", 0.7657, 0.878, 0.753], ["O", 0.8204, 0.764, 0.716], ["O", 0.6871, 0.1646, 0.8604], ["Ca", 0.435, 0.9065, 0.7345], ["Ca", 0.1907, 0.0314, 0.9356], ["O", 0.7969, 0.6544, 0.6114], ["O", 0.3208, 0.694, 0.6105], ["O", 0.7903, 0.2906, 0.7866], ["O", 0.6103, 0.3861, 0.7827], ["O", 0.7255, 0.3728, 0.83], ["Ca", 0.1821, 0.3972, 0.8817], ["O", 0.2228, 0.9291, 0.7752], ["O", 0.1327, 0.1731, 0.9061], ["O", 0.2994, 0.641, 0.9607], ["Ca", 0.7076, 0.5139, 0.8848], ["O", 0.3887, 0.0734, 0.7128], ["O", 0.5483, 0.3685, 0.9205], ["O", 0.1575, 0.8082, 0.6117], ["O", 0.6674, 0.7963, 0.6126], ["Ca", 0.8145, 0.7527, 0.8141], ["O", 0.5102, 0.5142, 0.6112], ["Si", 0.2698, 0.6189, 0.6737], ["Ca", 0.6094, 0.7378, 0.6933], ["O", 0.8198, 0.2392, 0.735], ["O", 0.1753, 0.6652, 0.6548], ["O", 0.3666, 0.165, 0.6143], ["Ca", 0.4995, 0.6211, 0.9254], ["O", 0.5148, 0.4887, 0.9639], ["Si", 0.6548, 0.6434, 0.6244], ["Si", 0.2003, 0.2481, 0.8168], ["O", 0.1618, 0.3644, 0.9645], ["Si", 0.4479, 0.2445, 0.7133], ["Ca", 0.7084, 0.4261, 0.6678], ["Ca", 0.6512, 0.782, 0.8727], ["O", 0.8935, 0.6, 0.6873], ["O", 0.8357, 0.1437, 0.6125], ["Ca", 0.7021, 0.1162, 0.6936], ["O", 0.6502, 0.6229, 0.6566], ["O", 0.9813, 0.9231, 0.7793], ["O", 0.2936, 0.6973, 0.7574], ["Ca", 0.01, 0.23, 0.7608], ["Si", 0.5089, 0.1572, 0.6241], ["O", 0.0947, 0.102, 0.6575], ["Ca", 0.9862, 0.3361, 0.6395], ["Si", 0.6011, 0.2322, 0.8451], ["O", 0.5021, 0.0203, 0.6092], ["O", 0.9981, 0.0036, 0.9603], ["Si", 0.8262, 0.2508, 0.881], ["O", 0.1482, 0.8363, 0.9585], ["O", 0.2219, 0.1174, 0.8049], ["Ca", 0.8956, 0.001, 0.6316], ["Ca", 0.3593, 0.2528, 0.8938], ["O", 0.5632, 0.0917, 0.7605], ["Ca", 0.7513, 0.5605, 0.7487], ["Ca", 0.4608, 0.4853, 0.7677], ["Ca", 0.5557, 0.8914, 0.6384], ["O", 0.9564, 0.2636, 0.8631], ["O", 0.3319, 0.3898, 0.8052], ["Ca", 0.8424, 0.7809, 0.9459], ["O", 0.4316, 0.7236, 0.6682], ["O", 0.6592, 0.3541, 0.9657], ["Ca", 0.0003, 0.0781, 0.8682], ["O", 0.8136, 0.1579, 0.908], ["O", 0.8468, 0.3214, 0.674], ["Si", 0.1724, 0.6758, 0.6218], ["O", 0.3713, 0.2684, 0.686], ["O", 0.28, 0.9979, 0.8964], ["O", 0.6693, 0.6737, 0.7741], ["O", 0.6285, 0.9119, 0.7213], ["Ca", 0.9575, 0.4526, 0.7094], ["O", 0.7515, 0.964, 0.6662], ["O", 0.8761, 0.5642, 0.7912], ["Ca", 0.282, 0.9999, 0.8509], ["Ca", 0.0015, 0.187, 0.9377], ["Si", 0.5212, 0.352, 0.9523], ["Ca", 0.331, 0.84, 0.9273], ["Ca", 0.2291, 0.3278, 0.7087], ["O", 0.077, 0.882, 0.698], ["Ca", 0.1672, 0.0153, 0.7369], ["O", 0.5267, 0.2952, 0.8639], ["O", 0.3686, 0.2628, 0.741], ["Si", 0.2686, 0.5861, 0.7339], ["Si", 0.1553, 0.4989, 0.9514], ["Si", 0.1174, 0.9508, 0.7961], ["Si", 0.7516, 0.4087, 0.7975], ["Ca", 0.9417, 0.9942, 0.692], ["O", 0.3743, 0.2101, 0.9618], ["O", 0.8222, 0.173, 0.9631], ["O", 0.6721, 0.8098, 0.9619], ["O", 0.4845, 0.1135, 0.8257], ["Ca", 0.2582, 0.0334, 0.6692], ["O", 0.9851, 0.6728, 0.7358], ["O", 0.8286, 0.3905, 0.8918], ["O", 0.1515, 0.3158, 0.6121], ["Ca", 0.2963, 0.3226, 0.6425], ["O", 0.0385, 0.528, 0.6109], ["O", 0.4834, 0.9793, 0.9598], ["Si", 0.9477, 0.7306, 0.7075]]}, "definitions": "The barrier for holes is the channel's valence edge less the insulator's, and that for electrons is the insulator's conduction edge less the channel's. By our own rule, the glass's valence edge passes over one filled level for every 20 anions, which in oxides usually puts it 0.2 to 0.7 eV under the highest, and with nitrogen can put it further. Its conduction edge passes over up to as many empty levels that are spread over fewer than ten atoms.", "run_times": ["r²SCAN and HSE06 on the channel's crystal (4 atoms): 11 s on 16 vCPUs (Intel Xeon).", "melt, quench and vibrations of the glass with PET-MAD, 6 runs (115 atoms): 1,193 to 2,113 s each on 4 vCPUs (Intel Xeon).", "r²SCAN relaxation of the glass in the DFT code, 6 runs (115 atoms): 186 to 749 s each on 16 vCPUs (AMD EPYC).", "levels of the glass in the DFT code, once with HSE06 and twice with dielectric-dependent PBE0, 6 runs (115 atoms): 310 to 515 s each on 16 vCPUs (AMD EPYC).", "melt and quench of the insulator on the channel with PET-MAD, 10 runs (292 atoms): 948 to 1,615 s each on 16 vCPUs (AMD EPYC, Intel Xeon).", "r²SCAN relaxation of the stack in the DFT code, 10 runs (382 atoms): 313 to 1,161 s each on 16 vCPUs (Intel Xeon)."]}